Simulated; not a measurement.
{"formula": "AgAs2Br", "space_group": "P3m1", "property": "effective masses", "method": {"name": "r²SCAN+rVV10 without spin–orbit coupling or phonons, as the bare bands' conductivity masses, averaged over each edge's carriers at 300 K", "program": "The DFT code and BoltzTraP2 26.3.1", "known_error": "In our tests against HSE06 with spin–orbit coupling, r²SCAN's mean masses were 8% off for the electrons of 12 semiconductors and 13% off for the holes of nine, which were mostly too light."}, "notes": ["A carrier's mass is the harmonic mean over directions.", "The distance to the next band is the least at one k-point, among the states within 0.1 eV of the edge.", "Coordinates of k are in the reciprocal axes of the conventional cell.", "The remaining notes are on the crystal's structure and ground state.", "r²SCAN+rVV10 puts Cu's and Ag's filled d levels too high, so such a compound's gap is typically 0.6 to 1.1 eV too narrow, and can close."], "values": {"electron_mass_mₑ": 0.26, "electron_masses_by_direction_mₑ": {"in the ab plane": 0.25, "along c": 0.28}, "electron_density_of_states_mass_mₑ": 0.92, "effective_density_of_conduction_states_at_300_K_per_cm3": 2.2e+19, "conduction_bottom_at": "near k = (0.31, 0, 0.15)", "distance_to_the_next_conduction_band_eV": 1.69, "hole_mass_mₑ": 0.53, "hole_masses_by_direction_mₑ": {"in the ab plane": 0.88, "along c": 0.29}, "hole_density_of_states_mass_mₑ": 2.0, "effective_density_of_valence_states_at_300_K_per_cm3": 7.1e+19, "valence_top_at": "near k = (0.08, 0.08, 0.5)", "distance_to_the_next_valence_band_eV": 0.47}, "structure": {"cell": {"a": 3.723, "c": 8.127}, "sites": [["Ag", "1a", 0, 0, 0], ["As", "1a", 0, 0, 0.3059], ["As", "1b", "1/3", "2/3", 0.4676], ["Br", "1c", "2/3", "1/3", 0.7966]], "relaxed_in": "r²SCAN+rVV10", "starting_structure": "a calculated one from the Alexandria database"}, "ground_state": {"method": "r²SCAN+rVV10", "program": "dft", "energy_above_hull_meV_per_atom": 45, "magnetic_order": "none"}, "run_times": {"this_property": ["r²SCAN+rVV10 single point with band energies, 6 runs (4 atoms, 243 k-points): from 9 s (bands at 2 k-points) to 29 s (bands at 320 k-points) on 4 vCPUs (Intel Xeon), summing to 1.9 min.", "BoltzTraP2, band interpolation and Boltzmann transport (4 atoms, 2 bands, 535 irreducible k-points): 10 s on 4 vCPUs (AMD EPYC).", "Together these used 8.3 vCPU-minutes."]}}